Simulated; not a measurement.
{"formula": "MgB2", "space_group": "P6/mmm", "property": "relaxed structure and ground state", "method": {"name": "PBE", "program": "dft", "in_general": "The crystal is relaxed with density functional theory in a plane-wave PAW code, using PBE, a GGA functional, with spin. DFT starts from a learned potential's guess (PET-MAD or PET-OMat) where that lies near the starting structure, and from the starting structure too where the guess goes far. A few collinear magnetic orders are tried wherever a moment survives, and the relaxation keeps the starting symmetry unless such an order lowers it. All this is at 0 K, for perfectly ordered crystals, without zero-point energy, spin–orbit coupling, a Hubbard U or long-range dispersion forces."}, "structure": {"cell": {"a": 3.074, "c": 3.526}, "sites": [["Mg", "1a", 0, 0, 0], ["B", "2d", "1/3", "2/3", 0.5]], "relaxed_in": "PBE", "starting_structure": "a measured one from the Crystallography Open Database", "before_relaxation": {"space_group": "P6/mmm", "cell": {"a": 3.085, "c": 3.523}, "sites": [["Mg", "1a", 0, 0, 0], ["B", "2d", "1/3", "2/3", 0.5]]}}, "values": {"volume_Å3_per_atom": 9.62, "density_g_per_cm3": 2.64, "formation_energy_eV_per_atom": -0.13, "band_gap_eV": 0.0, "magnetic_order": "none"}, "measured": ["Measured at an unlisted temperature: a = 3.085 Å and c = 3.523 Å (J. Appl. Chem. USSR, engl. trans. 44, 970, 1971; COD 1000026). The relaxed volume is 0.6% smaller."], "notes_on_the_results": {"notes": ["Relaxed MgB₂: space group P6/mmm, 3 atoms in the primitive cell, 9.62 Å³ per atom, 2.64 g/cm³", "Neighbours: Mg has 12 B at 2.50 Å and 6 Mg at 3.07 Å. B has 3 B at 1.77 Å and 6 Mg at 2.50 Å.", "Formation energy: −0.130 eV per atom, from hcp Mg (space group P6_3/mmc) and α-rhombohedral B (space group R-3m).", "Magnetism: no moments survive from a start with parallel spins.", "Band gap (PBE): none, so it is a metal. The density of states at the Fermi level, averaged over about 0.1 eV, is 0.23 per eV per atom."]}, "run_times": {"this_calculation": ["PBE single point, 3 runs (3 atoms): from 1 s (1,440 k-points, light settings) to 2 s (1,440 k-points, spin-polarised, light settings) on 4 vCPUs (Intel Xeon), summing to 5 s.", "PBE relaxation, 2 runs (3 atoms): 4 s (1,584 k-points, 6 steps) and 13 s (9,196 k-points, 5 steps) on 4 vCPUs (Intel Xeon).", "PBE single point with band energies (3 atoms, 1,859 k-points, bands at 500 k-points): 2 s on 4 vCPUs (Intel Xeon).", "Together these used 96 vCPU-seconds."]}}